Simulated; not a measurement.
{"formula": "Cr2VO6", "space_group": "Pbcn", "property": "plasma frequency and Fermi velocity", "method": {"name": "r²SCAN+U (U = 1 eV on Cr and 1 eV on V)", "program": "The DFT code and BoltzTraP2 26.3.1", "known_error": "In our tests on 28 metals, its plasma frequencies missed the measured ones by 13% in the median and were mostly too high, most of all in the magnets Fe and FeSn, at 1.7 and 2.6 times the measured."}, "notes": ["BoltzTraP2 interpolated the bands from 1890 irreducible k-points. The sums over the Fermi surface are at 300 K, without spin–orbit coupling. The plasma frequency is Drude's, unscreened. All electrons are taken to have one mean free path λ, which isn't calculated. Correlations that make electrons heavier are left out.", "These figures depend on the U, and this method can leave a real Mott insulator metallic.", "These are the figures of the magnetic order that is given, and can change much with that order.", "The remaining notes are on the crystal's structure and ground state.", "r²SCAN+U can choose the wrong magnetic order, or give one to a crystal that really has none."], "caution": "Some of these results are doubtful; see the notes after them.", "structure": {"cell": {"a": 4.372, "b": 16.333, "c": 4.812}, "sites": [["Cr", "4c", 0, 0.0512, 0.25], ["Cr", "4c", 0, 0.7186, 0.25], ["V", "4c", 0, 0.3887, 0.25], ["O", "8d", 0.2265, 0.2935, 0.0855], ["O", "8d", 0.2247, 0.3711, 0.5707], ["O", "8d", 0.2388, 0.0411, 0.5917]], "relaxed_in": "r²SCAN+U (U = 1 eV on Cr and 1 eV on V)", "starting_structure": "a calculated one from the Materials Project"}, "values": {"plasma_frequency_eV": 0.41, "rms_fermi_velocity_1e5_m_per_s": 1.11, "resistivity_times_mean_free_path_1e-16_ohm_m2": 380, "lowest_plasma_frequency_eV": 0.16, "highest_plasma_frequency_eV": 0.55, "resistivity_times_mean_free_path_along_best_axis_1e-16_ohm_m2": 226, "resistivity_times_mean_free_path_along_worst_axis_1e-16_ohm_m2": null, "spin_polarisation_of_current_percent": 100}, "ground_state": {"method": "r²SCAN+U", "program": "dft", "energy_above_hull_meV_per_atom": 48, "magnetic_order": "ferromagnetic"}, "notes_on_the_results": {"notes": ["The plasma frequency is 0.55 eV along a, 0.42 along c and 0.16 along b, with a root mean square of 0.41.", "The resistivity times λ is 226 × 10⁻¹⁶ Ω m² along a, 344 along c and 1800 along b, with a harmonic mean of 380. A product of over 999 isn't given as a value, since it is only rough, and the k-mesh's noise can make it far too low.", "The mean plasma frequency is 0.41 eV for the majority spin and 0.00 eV for the minority spin, which add in squares. In these sums the two spins have 0.05 and 0.00 states per eV and atom. With one relaxation time, the current's spin polarisation is 100%, in favour of the majority spin.", "A plasma frequency under 0.2 eV may be mostly the k-mesh's noise.", "In this method it has few carriers, whose number rests on a slight overlap of the bands, so these figures are only rough.", "The remaining notes are on the crystal's structure and ground state.", "Another structure of this formula, one from the Materials Project in space group P4_2/mnm, lies 9 meV per atom below the crystal.", "The crystal comes out as a metal with its U, which suits insulators: a U favours moments, and an order of charges or orbitals that would open a gap can be missed."]}, "run_times": {"this_property": ["r²SCAN+U single point with band energies, 20 runs (36 atoms, 240 k-points, spin-polarised): from 61 s (bands at 120 k-points) to 6.2 min (bands at 160 k-points) on 16 vCPUs, summing to 51 min.", "BoltzTraP2, band interpolation and Boltzmann transport, 5 runs (36 atoms): from 3 s (9 bands, 120 irreducible k-points) to 23 s (10 bands, 1,890 irreducible k-points) on 4 vCPUs (AMD EPYC), summing to 40 s.", "Together these used 14 vCPU-hours."]}}